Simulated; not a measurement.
{"formula": "NaYSe2", "space_group": "R-3m", "property": "Bader charges", "method": {"name": "r²SCAN+rVV10, with Bader's analysis of the density", "program": "our DFT code", "known_error": "In our tests on over 100 crystals, our DFT code's and VASP's mean charges of an element differed by 0.01 e in the median, and by about 0.3 e at most, in perchlorates, where our DFT code's match a calculation with all the electrons."}, "notes": ["A Bader charge is not an oxidation state: in a salt it's usually smaller, and in an alloy it also counts how the atoms share the space.", "Our own script averages the atoms' charges, and gives any maximum of the density on a bond between two like atoms of a non-metal or metalloid to those atoms.", "The remaining notes are on the crystal's structure and ground state.", "The gap in r²SCAN+rVV10 is typically 20 to 30% too narrow, by our tests."], "values": {"mean_charges_e": {"Na": 0.86, "Y": 1.97, "Se": -1.41}, "mean_basin_volumes_Å3": {"Na": 9.5, "Y": 15.1, "Se": 38.1}}, "structure": {"cell": {"a": 4.114, "c": 20.597}, "sites": [["Na", "3a", 0, 0, 0], ["Y", "3b", 0, 0, 0.5], ["Se", "6c", 0, 0, 0.2444]], "relaxed_in": "r²SCAN+rVV10", "starting_structure": "a calculated one from the Materials Project"}, "ground_state": {"method": "r²SCAN+rVV10", "program": "our DFT code", "energy_above_hull_meV_per_atom": 0, "magnetic_order": "none"}, "run_times": {"this_property": ["Our DFT code, r²SCAN+rVV10 single point with Bader charges (4 atoms, 400 k-points): 8 s on 4 vCPUs (AMD EPYC)."]}}